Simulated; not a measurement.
{"formula": "NH4CsI2", "space_group": "I4_1/amd", "property": "refractive index and optical absorption", "method": {"name": "r²SCAN+rVV10 by independent particles, moved to HSE06's gap, without excitons, local fields, phonons or spin–orbit coupling", "program": "dft", "known_error": "In our tests on 54 crystals with direct gaps over 1.2 eV, it missed the refractive index measured below the gap by 3% on average, while Abbe numbers were about a quarter too high, and absorption near the edge was often only half the measured."}, "notes": ["The onsets rest on HSE06's gap, which is too narrow in such halides, and leave out excitons, which lower a real edge and so take back part of that error. In our tests on five, that gap lay from 1.5 eV under the measured edge of absorption to 0.3 above it.", "The remaining notes are on the crystal's structure and ground state.", "The gap in r²SCAN+rVV10 is typically 20 to 30% too narrow, by our tests.", "With spin–orbit coupling a gap in r²SCAN+rVV10 is usually too narrow, so it needn't be nearer the real one than the gap without."], "caution": "Some of these results are doubtful; see the notes after them.", "values": {"refractive_index_at_long_wavelengths": 1.71, "electronic_permittivity": 2.93, "refractive_index_at_589_nm": 1.75, "refractive_index_at_589_nm_by_polarisation": {"across c": 1.76, "along c": 1.74}, "birefringence_at_long_wavelengths": 0.013, "birefringence_at_589_nm": 0.013, "abbe_number": 26, "onset_of_direct_absorption_at_1_per_μm_eV": 4.76, "onset_above_band_gap_eV": 0.02, "onset_of_direct_absorption_at_10_per_μm_eV": 5.49, "direct_absorption_at_589_nm_per_μm": 0, "efficiency_of_an_ideal_solar_cell_0.5_μm_thick_by_direct_absorption_percent": 0.0}, "structure": {"origin_choice": 2, "cell": {"a": 7.444, "c": 14.919}, "sites": [["Cs", "4a", 0, 0.75, 0.125], ["N", "4b", 0, 0.25, 0.375], ["H", "16h", 0, 0.1372, 0.4144], ["I", "8e", 0, 0.25, 0.1364]], "relaxed_in": "r²SCAN+rVV10", "starting_structure": "a calculated one from the Alexandria database"}, "ground_state": {"method": "r²SCAN+rVV10", "program": "dft", "energy_above_hull_meV_per_atom": 36, "magnetic_order": "none"}, "notes_on_the_results": {"notes": ["Every transition is moved up by 0.57 eV, which makes the least direct gap 4.74 eV, as in HSE06. That is also its band gap.", "The transition across r²SCAN+rVV10's least direct gap, at Γ, is allowed: its Kane energy 2|p|²/m is 6.78 eV, as a mean over polarisations (6.5 across c and 7.3 along c). That is summed over the 3 transitions within about 0.03 eV of the lowest.", "Up to 12 eV, the mean ε₂, smoothed by 0.1 eV, has peaks of 4.8 at 6.9 eV and 4.6 at 8.5 eV.", "Spin–orbit coupling, which is left out, narrows the least direct gap by 0.34 eV, and may move the onsets by as much."]}, "run_times": {"this_property": ["HSE06 single point with band energies (16 atoms, 16 k-points, bands at 2 k-points): 12 s on 16 vCPUs (Intel Xeon).", "r²SCAN+rVV10 single point with independent-particle optics (16 atoms, 75 k-points, 127 bands, k·p interpolation between the k-points): 33 s on 4 vCPUs (AMD EPYC).", "r²SCAN+rVV10 single point with independent-particle optics (16 atoms, 75 k-points, 1 k-point for the optics, 38 empty bands): 23 s on 4 vCPUs (AMD EPYC).", "Together these used 6.9 vCPU-minutes."]}}